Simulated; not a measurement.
{"formula": "AsSe2", "space_group": "C2", "property": "point defect", "of": {"defect": "Se vacancy", "site": ["Se", "4c", 0.0333, 0.2789, 0.932]}, "method": {"name": "r²SCAN+rVV10 supercell at one k-point, searched from several starting structures in PBEsol, corrected for its size, and set against HSE06's band edges", "program": "VASP 6.6.1, with our DFT code for the band edges and the permittivity, and pydefect 0.10.1 for the correction", "known_error": "Seven anion vacancies' levels were 0.6 eV from measured ones on average; formation energies were 0.5 eV off for Schottky and Frenkel pairs, nearly all in halides, and a like calculation of neutral oxygen vacancies was 0.8 eV off."}, "notes": ["Charges from +2 to −2 were calculated, in a supercell of 48 atoms whose images lie 9.9 Å apart. There, at one mean-value k-point, away from Γ, VASP relaxed 17 defect structures with PBEsol, and then, with r²SCAN+rVV10, the best at each charge that the defect held. A relaxation stops, often at its first step in the second functional, once it is predicted to gain under 4 meV more in the first or 8 meV in the second, and that gain is counted. One that runs out of steps may have up to 50 meV left. The size correction (after Kumagai and Oba) uses a static permittivity of 7.4 to 18.3 by axis. Of three sites it is on the one that is lowest at a charge of 0, by 0.56 and 0.61 eV in PBEsol. Its other charges were started only there, and on another site its levels may differ. Of the four sites that Se has, only three were calculated.", "The remaining notes are on the crystal's structure and ground state.", "The gap in r²SCAN+rVV10 is typically 20 to 30% too narrow, by our tests."], "caution": "Some of these results are doubtful; see the notes after them.", "values": {"host_band_gap_eV": 1.77, "stable_charges": [2, 0, -2], "further_charges_may_be_stable": true, "transition_levels": [{"charges": "+2/0", "above_valence_band_eV": 0.07, "below_conduction_band_eV": 1.69}, {"charges": "0/-2", "above_valence_band_eV": 1.25, "below_conduction_band_eV": 0.52}], "formation_energy_with_fermi_level_at_valence_band_top_eV": {"+2": 0.49, "+1": 0.72, "0": 0.64, "-1": 1.92, "-2": 3.14}, "formation_energy_with_fermi_level_in_mid_gap_eV": 0.64, "growth_for_these_energies": {"favours_the_defect": "most", "chemical_potentials_from_elements_at_0_K_eV": {"Se": 0.0}, "in_equilibrium_with": ["the phases into which the crystal would decompose, in its place", "solid As₂Se₃ from the Materials Project"]}}, "structure": {"cell": {"a": 15.449, "b": 4.167, "c": 11.925, "beta": 124.1}, "sites": [["As", "4c", 0.1322, 0, 0.4403], ["As", "4c", 0.1841, 0.9133, 0.059], ["Se", "4c", 0.0333, 0.2789, 0.932], ["Se", "4c", 0.0916, 0.3678, 0.5662], ["Se", "4c", 0.168, 0.7924, 0.8515], ["Se", "4c", 0.2039, 0.3793, 0.3512]], "relaxed_in": "r²SCAN+rVV10", "starting_structure": "a calculated one from the Alexandria database"}, "ground_state": {"method": "r²SCAN+rVV10", "program": "our DFT code", "energy_above_hull_meV_per_atom": 15, "magnetic_order": "none"}, "notes_on_the_results": {"notes": ["From another starting structure this defect rearranged the whole cell, so a lower form exists, its energies are upper limits, and its levels may be wrong.", "Aligned by the mean electrostatic potential, HSE06's valence-band top lies 0.21 eV below r²SCAN+rVV10's, and its conduction-band bottom 0.29 eV above r²SCAN+rVV10's, whose gap is 1.27 eV with the supercell's settings. Unless it is said below, a deep level stays put while those edges move, so its depth changes by that edge's shift.", "The level (+2/0) takes more than one electron at once (negative U), and there the charge +1 lies 0.15 eV higher. The level (0/−2) takes more than one electron at once, but there the charge −1 lies 0.02 eV higher, so near that a negative U isn't shown.", "At a charge of 0, its nearest Se (at first 2.36 Å away) moves about 0.55 Å inwards, and its nearest As (at first 2.47 Å away) moves about 0.6 Å outwards. At a charge of +2, its nearest Se (at first 2.36 Å away) moves about 0.6 Å outwards, and its nearest As (at first 2.47 Å away) moves about 0.4 Å outwards. At a charge of −2, its nearest Se (at first 2.36 Å away) moves about 0.45 Å inwards, and its nearest As (at first 2.47 Å away) moves about 0.25 Å outwards.", "These energies put the crystal 15 meV per atom above its competing phases of other formulas, which is within the functional's error, so it is taken as level with them, which narrows the chemical potentials' range or fixes them.", "At a charge of −2 the defect can capture a hole from the valence-band top, which frees 1.23 eV. Its luminescence isn't settled, since with the atoms held the charge of −1 didn't stay on the defect, so these numbers are only for information. The atoms then move, by 14.3 amu^½ Å in mass-weighted distance, and give 0.81 eV to phonons, so the emission peaks at 0.42 eV. By the forces that set off that motion, the phonons' mean energy is 7 meV, and so the Huang–Rhys factor is 122. That makes the band 0.17 eV wide at half its height in the cold, and 0.48 eV at 300 K. The two states' parabolas cross 0.06 eV up, which is the classical barrier to capture without light. Any error in HSE06's gap passes into these energies. This capture is at the level (−1/−2), 1.23 eV above the valence-band top and 0.54 eV below the conduction-band bottom. That isn't among the levels above, since the state at a charge of −1 misses being stable by 0.02 eV where it comes nearest. In that state, with one unpaired electron and 53% of the atoms' spin on one As, its nearest Se (at first 2.36 Å away) moves about 0.45 Å inwards, and its nearest As (at first 2.47 Å away) moves about 0.05 Å outwards.", "That near the valence-band top, and at so high a charge, (+2/0) may not lie in the gap at all, given the error of the correction for the cell's size.", "With the Fermi level less than 0.20 eV below the conduction-band bottom its energy is below zero, so it would form until it had pushed the Fermi level back.", "The level (+2/0) lies inside r²SCAN's own valence band, and would leave the gap if it moved with that edge to HSE06's.", "The remark that a lower form exists rests on a run at a charge of −4, beyond the charges that were calculated here. So a further charge may be stable, but that doesn't show a lower form at any of these."]}, "run_times": {"this_property": ["Our DFT code, r²SCAN single point, 2 runs (12 atoms): 17 s (36 k-points) and 41 s (120 k-points) on 4 vCPUs (AMD EPYC).", "Our DFT code, r²SCAN single point with band energies (12 atoms, 36 k-points, bands at 84 k-points): 17 s on 16 vCPUs (AMD EPYC).", "Our DFT code, r²SCAN single point with band energies, 4 runs (12 atoms): from 14 s (36 k-points, bands at 15 k-points) to 25 s (81 k-points, bands at 4 k-points) on 4 vCPUs (AMD EPYC), summing to 78 s.", "Our DFT code, HSE06 single point with band energies (12 atoms, 54 k-points, bands at 6 k-points): 4.5 min on 16 vCPUs (AMD EPYC).", "Our DFT code, r²SCAN DFPT Γ-point phonons, permittivity and Born charges with their ground state (12 atoms, 80 k-points, further k-points of its own for the field's response): 1.8 min on 16 vCPUs (AMD EPYC).", "pydefect, finite-size charge corrections, 18 runs: 2 to 3 s each on 4 vCPUs (AMD EPYC), summing to 47 s.", "Its runs, timed or not, include those on the perfect crystal, and any on an element, but not those behind its hull of competing phases."]}}